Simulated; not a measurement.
{"formula": "InCr2Se4", "space_group": "Fd-3m", "property": "surface energy and work function", "of": {"face": "(1 1 1)", "termination": "half a plane of Cr, with In at 0.79 Å beneath it as cut"}, "method": {"name": "r²SCAN on a slab", "program": "dft", "known_error": "In our r²SCAN tests on four faces of Fe and Ni, work functions were 0.25 to 1.0 eV too low, and Fe's mean surface energy matched measurement; other magnets' are untested."}, "notes": ["The slab was started in the crystal's magnetic order, and no other was tried at the face.", "The surface stress is rough: in our test on one face of a metal, it went from 0.8 to 1.9 N/m with the mesh and the thickness.", "The moments are sizes, for each element's outermost atoms, however deep those lie. Each is within a sphere whose radius is about 0.4 of its atom's shortest bond, so a change in that bond at the face changes the value by that alone.", "The cut leaves half of one plane on each side, and a face that ends in a whole plane can have very different values.", "The cut breaks 5.8 Cr–Se (2.59 Å) and 3.9 In–Se (2.63 Å) bonds per nm², for the two new faces together.", "The slab is bare and stoichiometric. A learned potential (PET-OMat) chose its cut and starting positions, from which r²SCAN relaxed it. A reconstruction may have been missed, and no other thickness was tried.", "The remaining notes are on the crystal's structure and ground state.", "Without a U, r²SCAN can turn an insulating sulfide or selenide with moments into a metal, as r²SCAN did GaV₄S₈ in our tests, though most such metals had no gap in HSE06 either.", "r²SCAN can give a metal moments that are too large, or that the real one lacks, and can choose the wrong order."], "caution": "Some of these results are doubtful; see the notes after them.", "values": {"surface_energy_J_per_m2": 0.53, "work_function_eV": 4.32, "tensile_surface_stress_averaged_over_directions_N_per_m": 0.8, "outer_atoms_move_out_from_slab_middle_A": {"Cr": -0.59}, "moment_within_spheres_of_topmost_atoms_μB": {"Cr": 3.5}, "their_moment_within_spheres_in_the_crystal_μB": {"Cr": 3.25}}, "structure": {"origin_choice": 2, "cell": {"a": 10.925}, "sites": [["In", "8a", 0.125, 0.125, 0.125], ["Cr", "16d", 0.5, 0.5, 0.5], ["Se", "32e", 0.2641, 0.2641, 0.2641]], "relaxed_in": "r²SCAN", "starting_structure": "a calculated one from the Open Quantum Materials Database", "slab": {"atoms": 56, "thickness_A": 12.6, "surface_cell": {"a": 7.72, "b": 13.38, "gamma": 90.0}}}, "ground_state": {"method": "r²SCAN", "program": "dft", "energy_above_hull_meV_per_atom": 12, "magnetic_order": "ferromagnetic"}, "notes_on_the_results": {"notes": ["Relaxing moves In atoms by up to 1.2 Å, so the values are of a face that has rearranged, and may no longer end as it was cut.", "Another cut of this face gives 0.46 J/m², as the mean of its two sides."]}, "run_times": {"this_property": ["The learned potential PET-OMat, first guess at the structure, which DFT may not use (14 atoms): 6 s on 4 vCPUs (AMD EPYC).", "The learned potential PET-OMat, screening and relaxations of candidate slabs, 3 runs (at most 96 atoms): from 64 s (1 face) to 3.3 min (7 faces) on 16 vCPUs, summing to 5.6 min.", "r²SCAN relaxation in a fixed cell, 5 runs (spin-polarised, cell with vacuum): from 37 s (28 atoms, 25 k-points, 5 steps) to 16 min (56 atoms, 15 k-points, 7 steps) on 16 vCPUs, summing to 27 min.", "r²SCAN single point, 10 runs (spin-polarised): from 41 s (14 atoms, 539 k-points) to 6.5 min (56 atoms, 49 k-points, cell with vacuum) on 16 vCPUs, summing to 31 min.", "Together these used 17 vCPU-hours.", "These runs were for 5 cuts of its faces together."]}}